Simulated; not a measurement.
{"formula": "RbCrF3", "space_group": "I4/mcm", "property": "magnetic ground state among collinear orders", "method": {"name": "r²SCAN+U (U = 1 eV on Cr)", "program": "dft", "known_error": "On oxides and halides with a U in our tests, it told rightly whether a magnet has a net moment or is an antiferromagnet in 158 of 184, missed measured ordered moments by 0.3 μB on average, and gave an order to 10 of 11 that really have none. Its competing phases and elements may have used any of our builds. Put on one zero, their energies agreed within 0.13 meV per atom in nine of ten, but about one magnetic run in fifty ended in another state."}, "notes": ["The moments are spins alone, and a site's is that within a sphere whose radius is about 0.4 of its atom's shortest bond.", "In our tests on five chlorides and bromides, the gap in r²SCAN with a U was up to 1.5 eV too narrow. We have tested no fluoride, whose gap may be several eV too narrow."], "caution": "Some of these results are doubtful; see the notes after them.", "values": {"magnetic_order": "antiferromagnetic", "kind_of_order_is_decided_in_this_method": true, "net_moment_μB_per_formula_unit": 0.0, "site_moments_μB": {"Cr": [3.1, -3.1]}, "list_of_orders": [{"order": "the ground state's order (spins opposed in all of the Cr–Cr pairs at 4.05 Å and none at 4.35 Å)", "energy_meV_per_magnetic_atom": -3.8}, {"order": "parallel spins", "energy_meV_per_magnetic_atom": 0}, {"order": "spins opposed in all of the Cr–Cr pairs at 4.05 Å and half at 4.35 Å", "energy_meV_per_magnetic_atom": 12.5}, {"order": "spins opposed in half of the Cr–Cr pairs at 4.05 Å and half at 4.35 Å", "energy_meV_per_magnetic_atom": 13.2}, {"order": "spins opposed in all of the Cr–Cr pairs at 4.05 Å and all at 4.35 Å", "energy_meV_per_magnetic_atom": 28}]}, "structure": {"cell": {"a": 6.172, "c": 8.06}, "sites": [["Rb", "4a", 0, 0, 0.25], ["Cr", "4d", 0, 0.5, 0], ["F", "4b", 0, 0.5, 0.25], ["F", "8h", 0.2258, 0.7258, 0]], "relaxed_in": "r²SCAN+U (U = 1 eV on Cr)", "starting_structure": "a calculated one from the Alexandria database"}, "ground_state": {"method": "r²SCAN+U", "program": "dft", "energy_above_hull_meV_per_atom": 34}, "notes_on_the_results": {"notes": ["By their coarse meshes of k-points, the list's energies can be several meV off.", "The lowest calculated mixture of competing phases rests on the fitted energy of Cr, with which that metal's compounds are usually off by 0.1 eV for each of its atoms, and seldom by over 0.3. Alloys and other metal-rich compounds of Cr are left out in r²SCAN+U, and one of them might lower the mixture.", "Spins are opposed in all of the Cr–Cr pairs at 4.03 Å and in none at 4.36 Å. The spins form alternating (001) layers, 4.0 Å apart. The pairs that F bridges at over 140° are Cr–F–Cr at 4.03 Å (180°), all opposed; and Cr–F–Cr at 4.36 Å (180°), all parallel.", "This is the lowest state found from seven collinear starts. The list's distances and energies, per Cr, are from rougher runs with fewer k-points, on the structure relaxed from parallel spins. With the two compared states relaxed and with the full k-points, this state lies 4.4 meV per Cr below parallel spins. The list leaves out further states, from +15.8 up.", "The electrons with a U may settle in several states, and this is the lowest that a search found in this cell."]}}